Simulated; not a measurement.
{"formula": "Nb2Pt", "space_group": "P4_2/mnm", "property": "relaxed structure and formation energy", "method": {"name": "r²SCAN", "program": "dft", "known_error": "On alloys and other crystals with few anions or none in our tests, it missed measured formation enthalpies by 0.05 eV per atom and volumes by 1.5% on average. Its competing phases and elements may have used one too. Put on one zero, their energies agreed within 0.13 meV per atom in nine of ten, but about one magnetic run in fifty ended in another state."}, "notes": ["A learned potential took the relaxation's first steps, and DFT finished it. No distortion of lower symmetry was looked for, except any that an order of spins or orbitals brings, so the crystal may be unstable against one.", "The values with spin–orbit coupling rest on a further run, with no atom moved. All the others leave it out.", "The hull is built from a list of measured and predicted phases of these elements, in the same method. Most of those were relaxed by a learned potential and then loosely by DFT, which in a few left the potential's cell as it was.", "In our tests the cohesive energies of 22 transition metals missed by 0.4 eV per atom on average, and a compound carries its elements' errors in proportion.", "The states at the Fermi level are averaged over about 0.1 eV.", "A label such as Nb1 counts that element's sites, in the structure's order.", "The formation energy is relative to bcc Nb and fcc Pt."], "structure": {"cell": {"a": 9.956, "c": 5.143}, "sites": [["Nb", "4f", 0.392, 0.392, 0], ["Nb", "8i", 0.1252, 0.4619, 0], ["Nb", "8j", 0.1781, 0.1781, 0.2534], ["Pt", "2a", 0, 0, 0], ["Pt", "8i", 0.0675, 0.7354, 0]], "relaxed_in": "r²SCAN", "before_relaxation": {"source": "a calculated one from the Materials Project", "space_group": "P4_2/mnm", "cell": {"a": 9.992, "c": 5.164}, "sites": [["Nb", "4f", 0.3925, 0.3925, 0], ["Nb", "8i", 0.1256, 0.4625, 0], ["Nb", "8j", 0.1787, 0.1787, 0.2528], ["Pt", "2a", 0, 0, 0], ["Pt", "8i", 0.0676, 0.7365, 0]]}}, "values": {"formation_energy_eV_per_atom": -0.537, "energy_above_hull_meV_per_atom": 4, "cohesive_energy_eV_per_atom": 6.72, "band_gap_eV": 0.0, "states_at_fermi_level_per_eV_per_atom": 0.93, "unenhanced_sommerfeld_coefficient_mJ_per_K2_per_mol_of_atoms": 2.2, "density_g_per_cm3": 12.41, "volume_Å3_per_atom": 16.99, "magnetic_order": "none", "formation_energy_with_spin_orbit_eV_per_atom": -0.543, "band_gap_with_spin_orbit_eV": 0.0, "states_at_fermi_level_with_spin_orbit_per_eV_per_atom": 0.9, "dimensions_of_bonding": 3, "is_polar": false, "nearest_neighbours_Å": {"Nb–Nb": 2.54, "Pt–Pt": 2.72}, "neighbours": {"Nb1": "9 Nb at 2.75 to 3.28 Å and 6 Pt (2 at 2.99 and 4 at 3.03 Å)", "Nb2": "10 Nb (2 at 2.61 to 2.75 and 8 at 3.16 to 3.17 Å) and 4 Pt (1 at 2.75, 1 at 2.78 and 2 at 2.81 Å)", "Nb3": "9 Nb (2 at 2.54 to 2.61 and 7 at 3.16 to 3.28 Å) and 5 Pt (1 at 2.83, 2 at 2.89 and 2 at 2.90 Å)", "Pt1": "4 Pt at 2.72 Å and 8 Nb (4 at 2.83 and 4 at 2.99 Å) [icosahedron]", "Pt2": "2 Pt at 2.72 and 2.77 Å and 10 Nb at 2.75 to 3.03 Å [icosahedron]"}, "lowest_mixture_of_other_formulas": [{"formula": "Nb3Pt", "space_group": "Pm-3n", "share_of_atoms": 0.667, "formation_energy_eV_per_atom": -0.457, "structure_is_from": "the Materials Project"}, {"formula": "NbPt", "space_group": "P4/mmm", "share_of_atoms": 0.333, "formation_energy_eV_per_atom": -0.71, "structure_is_by_analogy": true}], "energy_above_that_mixture_meV_per_atom": 4}, "measured": ["Measured: band gap 0 eV (a metal, no gap)."], "notes_on_the_results": {"notes": ["Learned potentials relaxed some other structures of this formula and put them higher, and DFT didn't calculate them. The nearest is in space group Fmmm, and is estimated to lie about 80 meV per atom higher.", "The relaxed crystal is itself among the listed phases, one from the Materials Project, and the Materials Project or the COD lists a sample in its space group.", "No lower state came from starting with parallel or opposed spins."]}, "run_times": {"relaxation_and_ground_state": ["r²SCAN single point, 3 runs (30 atoms): from 27 s (72 k-points, light settings) to 48 s (24 k-points, spin-polarised) on 4 vCPUs (Intel Xeon), summing to 1.7 min.", "r²SCAN single point, 22 runs: from 10 s to 2.7 min (both of those: 30 atoms, 72 k-points, spin-polarised, light settings) on 16 vCPUs, summing to 9.4 min.", "r²SCAN relaxation, 2 runs (30 atoms): 35 s (72 k-points, 5 steps) and 80 s (180 k-points, 4 steps) on 16 vCPUs.", "r²SCAN single point with band energies (30 atoms, 80 k-points, bands at 72 k-points): 23 s on 16 vCPUs (AMD EPYC).", "r²SCAN single point with density of states (30 atoms, 32 k-points, 256-point k-mesh for the density of states): 65 s on 16 vCPUs (Intel Xeon).", "r²SCAN+SOC single point with density of states (30 atoms, 32 k-points, 256-point k-mesh for the density of states): 2.0 min on 16 vCPUs (AMD EPYC).", "Together these used 4.1 vCPU-hours."]}}